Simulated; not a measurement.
{"material": "amorphous Ca₀.₈Al₀.₂O₁.₁ on GaN", "family": "amorphous insulators on GaN and silicon carbide", "design": {"channel": "GaN", "host": "Ca", "guest": "Al", "share": 0.2, "nitrogen": 0}, "what": "one periodic stack of amorphous Ca₀.₈Al₀.₂O₁.₁ and GaN(0001), with two interfaces", "formula": "Al12Ca48Ga120H18N120O75", "method": "Quenched from the melt with the learned potential PET-MAD, and partly relaxed in r²SCAN with the channel's inner planes held. The barriers use this stack's line-up, HSE06 edges for the channel, and dielectric-dependent PBE0 edges for the vibrating glass. The channel is two mirrored halves, whose backs are capped with hydrogen and face each other across a gap.", "check_against_measurements": {"summary": "Barriers for holes were compared with 18 photoemission values from three groups, mostly of simple oxides on GaN. A change of insulator within one group's values was 0.63 eV off, against 1.03 eV for predicting no change, but among the metal oxides alone it was hardly better than predicting no change. Barriers for electrons failed the same check (1.6 eV off, no better than no change), and oxynitrides, the interface's own dipole and the other properties are unchecked.", "properties": {"barrier for holes": {"bar": "missed, with an error in a change of 0.63 eV, where 0.5 was allowed and predicting no change gives 1.03", "least_change_taken_as_resolved": "0.65 eV"}}, "failed": {"barrier for electrons": "an error in a change of 1.63 eV, against a bar of 0.50 and 1.60 for predicting no change"}}, "known_limit": "Against 12 measured cases on GaN and SiC, ten of this method's conduction edges were within about 0.8 eV, as often high as low. MgO's was about 3 eV too low, and that of an oxide of Al and Ti 1.5 eV too high. So a change in the barrier for electrons between insulators was no better than predicting none.", "caveats": ["By our own rule, a cell is partly crystallised if its cations' strongest Bragg peak is over half a perfect crystal's. Glassy ones have 0.15 to 0.4 of it, and some lie between.", "The hybrid's gaps of these glasses can miss those of real films by about 2 eV either way. Silica's is 9.9 eV against a measured 8.9 (Afanas'ev and Stesmans, 2000), and MgO's barriers on GaN are 2.3 eV for holes and 0.1 for electrons, against a measured 1.2 and 2.8 (Supardan and colleagues, 2019)."], "quench_ps": 13.8, "partly_crystallised": false, "strongest_bragg_peak_of_the_cations": 0.16, "barriers_ev": {"electrons": 0.884, "holes": 1.441}, "r2scan_gap_at_one_k_point_ev": 1.876, "largest_force_left_ev_angstrom": 0.077, "structure_from_learned_potential": {"lattice_angstrom": [[9.567, 5.524, 0.0], [-9.567, 5.524, 0.0], [0.0, 0.0, 53.862]], "sites_fractional": [["Ga", 0.9882, 0.4901, 0.5206], ["Ga", 0.165, 0.8366, 0.5194], ["Ga", 0.9966, 0.0014, 0.5209], ["Ga", 0.1709, 0.3407, 0.5225], ["Ga", 0.3238, 0.6742, 0.5215], ["Ga", 0.3337, 0.1681, 0.5227], ["Ga", 0.504, 0.5041, 0.5222], ["Ga", 0.6558, 0.8276, 0.5227], ["Ga", 0.5011, 0.0056, 0.5221], ["Ga", 0.6641, 0.3368, 0.5115], ["Ga", 0.8347, 0.673, 0.5211], ["Ga", 0.8362, 0.1636, 0.5225], ["N", 0.153, 0.6628, 0.5084], ["N", 0.3347, 0.0036, 0.5091], ["N", 0.167, 0.1702, 0.5101], ["N", 0.3369, 0.5081, 0.5102], ["N", 0.4951, 0.8376, 0.5092], ["N", 0.4953, 0.3346, 0.5083], ["N", 0.6673, 0.6683, 0.5091], ["N", 0.8263, 0.9949, 0.5097], ["N", 0.671, 0.1711, 0.5089], ["N", 0.8307, 0.5055, 0.5078], ["N", 0.9986, 0.8373, 0.5081], ["N", 0.0003, 0.3303, 0.5091], ["Ga", 0.1655, 0.6663, 0.4726], ["Ga", 0.3341, 0.0008, 0.473], ["Ga", 0.1665, 0.1672, 0.4736], ["Ga", 0.3336, 0.5013, 0.4736], ["Ga", 0.4995, 0.8335, 0.4733], ["Ga", 0.4959, 0.3335, 0.4717], ["Ga", 0.6668, 0.6672, 0.4732], ["Ga", 0.8321, 0.9985, 0.4734], ["Ga", 0.6674, 0.1639, 0.4721], ["Ga", 0.8363, 0.5039, 0.4715], ["Ga", 0.9999, 0.8342, 0.4725], ["Ga", 0.0004, 0.3324, 0.4731], ["N", 0.0, 0.5, 0.4608], ["N", 0.1667, 0.8333, 0.4608], ["N", 0.0, 0.0, 0.4608], ["N", 0.1667, 0.3333, 0.4608], ["N", 0.3333, 0.6667, 0.4608], ["N", 0.3333, 0.1667, 0.4608], ["N", 0.5, 0.5, 0.4608], ["N", 0.6667, 0.8333, 0.4608], ["N", 0.5, 0.0, 0.4608], ["N", 0.6667, 0.3333, 0.4608], ["N", 0.8333, 0.6667, 0.4608], ["N", 0.8333, 0.1667, 0.4608], ["Ga", 0.0, 0.5, 0.4245], ["Ga", 0.1667, 0.8333, 0.4245], ["Ga", 0.0, 0.0, 0.4245], ["Ga", 0.1667, 0.3333, 0.4245], ["Ga", 0.3333, 0.6667, 0.4245], ["Ga", 0.3333, 0.1667, 0.4245], ["Ga", 0.5, 0.5, 0.4245], ["Ga", 0.6667, 0.8333, 0.4245], ["Ga", 0.5, 0.0, 0.4245], ["Ga", 0.6667, 0.3333, 0.4245], ["Ga", 0.8333, 0.6667, 0.4245], ["Ga", 0.8333, 0.1667, 0.4245], ["N", 0.1667, 0.6667, 0.4126], ["N", 0.3333, 1.0, 0.4126], ["N", 0.1667, 0.1667, 0.4126], ["N", 0.3333, 0.5, 0.4126], ["N", 0.5, 0.8333, 0.4126], ["N", 0.5, 0.3333, 0.4126], ["N", 0.6667, 0.6667, 0.4126], ["N", 0.8333, 1.0, 0.4126], ["N", 0.6667, 0.1667, 0.4126], ["N", 0.8333, 0.5, 0.4126], ["N", 0.0, 0.8333, 0.4126], ["N", 1.0, 0.3333, 0.4126], ["Ga", 0.1667, 0.6667, 0.3763], ["Ga", 0.3333, 1.0, 0.3763], ["Ga", 0.1667, 0.1667, 0.3763], ["Ga", 0.3333, 0.5, 0.3763], ["Ga", 0.5, 0.8333, 0.3763], ["Ga", 0.5, 0.3333, 0.3763], ["Ga", 0.6667, 0.6667, 0.3763], ["Ga", 0.8333, 1.0, 0.3763], ["Ga", 0.6667, 0.1667, 0.3763], ["Ga", 0.8333, 0.5, 0.3763], ["Ga", 0.0, 0.8333, 0.3763], ["Ga", 1.0, 0.3333, 0.3763], ["N", 0.0, 0.5, 0.3644], ["N", 0.1667, 0.8333, 0.3644], ["N", 0.0, 0.0, 0.3644], ["N", 0.1667, 0.3333, 0.3644], ["N", 0.3333, 0.6667, 0.3644], ["N", 0.3333, 0.1667, 0.3644], ["N", 0.5, 0.5, 0.3644], ["N", 0.6667, 0.8333, 0.3644], ["N", 0.5, 0.0, 0.3644], ["N", 0.6667, 0.3333, 0.3644], ["N", 0.8333, 0.6667, 0.3644], ["N", 0.8333, 0.1667, 0.3644], ["Ga", 0.0, 0.5, 0.328], ["Ga", 0.1667, 0.8333, 0.328], ["Ga", 0.0, 0.0, 0.328], ["Ga", 0.1667, 0.3333, 0.328], ["Ga", 0.3333, 0.6667, 0.328], ["Ga", 0.3333, 0.1667, 0.328], ["Ga", 0.5, 0.5, 0.328], ["Ga", 0.6667, 0.8333, 0.328], ["Ga", 0.5, 0.0, 0.328], ["Ga", 0.6667, 0.3333, 0.328], ["Ga", 0.8333, 0.6667, 0.328], ["Ga", 0.8333, 0.1667, 0.328], ["N", 0.1667, 0.6667, 0.3162], ["N", 0.3333, 1.0, 0.3162], ["N", 0.1667, 0.1667, 0.3162], ["N", 0.3333, 0.5, 0.3162], ["N", 0.5, 0.8333, 0.3162], ["N", 0.5, 0.3333, 0.3162], ["N", 0.6667, 0.6667, 0.3162], ["N", 0.8333, 1.0, 0.3162], ["N", 0.6667, 0.1667, 0.3162], ["N", 0.8333, 0.5, 0.3162], ["N", 0.0, 0.8333, 0.3162], ["N", 1.0, 0.3333, 0.3162], ["H", 0.3333, 1.0, 0.2972], ["H", 0.1667, 0.1667, 0.2972], ["H", 0.3333, 0.5, 0.2972], ["H", 0.5, 0.8333, 0.2972], ["H", 0.6667, 0.6667, 0.2972], ["H", 0.6667, 0.1667, 0.2972], ["H", 0.8333, 0.5, 0.2972], ["H", 0.0, 0.8333, 0.2972], ["H", 1.0, 0.3333, 0.2972], ["Ga", 0.0042, 0.4976, 0.001], ["Ga", 0.17, 0.8295, 0.0], ["Ga", 0.0061, 0.9983, 0.9991], ["Ga", 0.1735, 0.3353, 0.001], ["Ga", 0.3369, 0.6684, 0.0009], ["Ga", 0.3386, 0.1665, 0.0017], ["Ga", 0.4994, 0.5011, 0.9993], ["Ga", 0.6713, 0.8349, 0.9972], ["Ga", 0.4993, 0.9996, 0.9978], ["Ga", 0.6699, 0.333, 0.0016], ["Ga", 0.8379, 0.6675, 0.9985], ["Ga", 0.8402, 0.1679, 0.9988], ["N", 0.1686, 0.6631, 0.0131], ["N", 0.336, 0.9978, 0.0123], ["N", 0.171, 0.167, 0.0122], ["N", 0.3363, 0.5023, 0.013], ["N", 0.5053, 0.8372, 0.0108], ["N", 0.5071, 0.3377, 0.012], ["N", 0.6694, 0.6681, 0.0109], ["N", 0.8377, 0.0011, 0.0106], ["N", 0.6703, 0.166, 0.0105], ["N", 0.8358, 0.4978, 0.0115], ["N", 0.0035, 0.832, 0.0119], ["N", 0.0027, 0.3303, 0.0123], ["Ga", 0.1672, 0.6665, 0.0486], ["Ga", 0.3337, 0.9989, 0.0481], ["Ga", 0.1665, 0.1662, 0.0482], ["Ga", 0.3338, 0.5005, 0.0485], ["Ga", 0.5015, 0.8343, 0.0474], ["Ga", 0.501, 0.3348, 0.0484], ["Ga", 0.6672, 0.6674, 0.0472], ["Ga", 0.8338, 0.9997, 0.0473], ["Ga", 0.6671, 0.1658, 0.0477], ["Ga", 0.834, 0.5007, 0.0481], ["Ga", 0.0005, 0.8332, 0.0478], ["Ga", 0.0002, 0.3326, 0.0482], ["N", 0.0, 0.5, 0.0601], ["N", 0.1667, 0.8333, 0.0601], ["N", 0.0, 0.0, 0.0601], ["N", 0.1667, 0.3333, 0.0601], ["N", 0.3333, 0.6667, 0.0601], ["N", 0.3333, 0.1667, 0.0601], ["N", 0.5, 0.5, 0.0601], ["N", 0.6667, 0.8333, 0.0601], ["N", 0.5, 0.0, 0.0601], ["N", 0.6667, 0.3333, 0.0601], ["N", 0.8333, 0.6667, 0.0601], ["N", 0.8333, 0.1667, 0.0601], ["Ga", 0.0, 0.5, 0.0964], ["Ga", 0.1667, 0.8333, 0.0964], ["Ga", 0.0, 0.0, 0.0964], ["Ga", 0.1667, 0.3333, 0.0964], ["Ga", 0.3333, 0.6667, 0.0964], ["Ga", 0.3333, 0.1667, 0.0964], ["Ga", 0.5, 0.5, 0.0964], ["Ga", 0.6667, 0.8333, 0.0964], ["Ga", 0.5, 0.0, 0.0964], ["Ga", 0.6667, 0.3333, 0.0964], ["Ga", 0.8333, 0.6667, 0.0964], ["Ga", 0.8333, 0.1667, 0.0964], ["N", 0.1667, 0.6667, 0.1083], ["N", 0.3333, 1.0, 0.1083], ["N", 0.1667, 0.1667, 0.1083], ["N", 0.3333, 0.5, 0.1083], ["N", 0.5, 0.8333, 0.1083], ["N", 0.5, 0.3333, 0.1083], ["N", 0.6667, 0.6667, 0.1083], ["N", 0.8333, 1.0, 0.1083], ["N", 0.6667, 0.1667, 0.1083], ["N", 0.8333, 0.5, 0.1083], ["N", 0.0, 0.8333, 0.1083], ["N", 1.0, 0.3333, 0.1083], ["Ga", 0.1667, 0.6667, 0.1447], ["Ga", 0.3333, 1.0, 0.1447], ["Ga", 0.1667, 0.1667, 0.1447], ["Ga", 0.3333, 0.5, 0.1447], ["Ga", 0.5, 0.8333, 0.1447], ["Ga", 0.5, 0.3333, 0.1447], ["Ga", 0.6667, 0.6667, 0.1447], ["Ga", 0.8333, 1.0, 0.1447], ["Ga", 0.6667, 0.1667, 0.1447], ["Ga", 0.8333, 0.5, 0.1447], ["Ga", 0.0, 0.8333, 0.1447], ["Ga", 1.0, 0.3333, 0.1447], ["N", 0.0, 0.5, 0.1565], ["N", 0.1667, 0.8333, 0.1565], ["N", 0.0, 0.0, 0.1565], ["N", 0.1667, 0.3333, 0.1565], ["N", 0.3333, 0.6667, 0.1565], ["N", 0.3333, 0.1667, 0.1565], ["N", 0.5, 0.5, 0.1565], ["N", 0.6667, 0.8333, 0.1565], ["N", 0.5, 0.0, 0.1565], ["N", 0.6667, 0.3333, 0.1565], ["N", 0.8333, 0.6667, 0.1565], ["N", 0.8333, 0.1667, 0.1565], ["Ga", 0.0, 0.5, 0.1929], ["Ga", 0.1667, 0.8333, 0.1929], ["Ga", 0.0, 0.0, 0.1929], ["Ga", 0.1667, 0.3333, 0.1929], ["Ga", 0.3333, 0.6667, 0.1929], ["Ga", 0.3333, 0.1667, 0.1929], ["Ga", 0.5, 0.5, 0.1929], ["Ga", 0.6667, 0.8333, 0.1929], ["Ga", 0.5, 0.0, 0.1929], ["Ga", 0.6667, 0.3333, 0.1929], ["Ga", 0.8333, 0.6667, 0.1929], ["Ga", 0.8333, 0.1667, 0.1929], ["N", 0.1667, 0.6667, 0.2048], ["N", 0.3333, 1.0, 0.2048], ["N", 0.1667, 0.1667, 0.2048], ["N", 0.3333, 0.5, 0.2048], ["N", 0.5, 0.8333, 0.2048], ["N", 0.5, 0.3333, 0.2048], ["N", 0.6667, 0.6667, 0.2048], ["N", 0.8333, 1.0, 0.2048], ["N", 0.6667, 0.1667, 0.2048], ["N", 0.8333, 0.5, 0.2048], ["N", 0.0, 0.8333, 0.2048], ["N", 1.0, 0.3333, 0.2048], ["H", 0.3333, 1.0, 0.2237], ["H", 0.1667, 0.1667, 0.2237], ["H", 0.3333, 0.5, 0.2237], ["H", 0.5, 0.8333, 0.2237], ["H", 0.6667, 0.6667, 0.2237], ["H", 0.6667, 0.1667, 0.2237], ["H", 0.8333, 0.5, 0.2237], ["H", 0.0, 0.8333, 0.2237], ["H", 1.0, 0.3333, 0.2237], ["O", 0.4607, 0.6091, 0.9232], ["O", 0.3597, 0.157, 0.6086], ["O", 0.3785, 0.1179, 0.8615], ["O", 0.3309, 0.6666, 0.9659], ["Ca", 0.8559, 0.5173, 0.9356], ["Al", 0.3442, 0.5266, 0.949], ["Al", 0.731, 0.0308, 0.8919], ["Ca", 0.3416, 0.9922, 0.5783], ["O", 0.0316, 0.7195, 0.7512], ["O", 0.2737, 0.6446, 0.6554], ["O", 0.038, 0.8329, 0.5983], ["Ca", 0.8332, 0.8853, 0.6834], ["Ca", 0.0333, 0.2226, 0.6754], ["O", 0.6113, 0.7878, 0.5555], ["O", 0.5319, 0.1375, 0.7116], ["Ca", 0.9617, 0.5076, 0.7385], ["Ca", 0.2029, 0.4427, 0.6298], ["Ca", 0.2698, 0.1511, 0.892], ["O", 0.6414, 0.2462, 0.8122], ["O", 0.0176, 0.4874, 0.9667], ["Ca", 0.1994, 0.6174, 0.8983], ["O", 0.1172, 0.3774, 0.7079], ["O", 0.4371, 0.7288, 0.7019], ["Ca", 0.0813, 0.6385, 0.5715], ["O", 0.6725, 0.077, 0.9196], ["Ca", 0.639, 0.9613, 0.5793], ["O", 0.864, 0.6933, 0.5553], ["O", 0.0232, 0.9989, 0.9654], ["O", 0.0858, 0.6691, 0.9254], ["Ca", 0.661, 0.6512, 0.9432], ["Al", 0.0422, 0.3508, 0.9487], ["O", 0.8192, 0.6681, 0.9153], ["O", 0.4933, 0.4046, 0.7072], ["O", 0.8563, 0.8219, 0.8059], ["O", 0.5048, 0.926, 0.665], ["O", 0.996, 0.2065, 0.7695], ["Ca", 0.8675, 0.7846, 0.6311], ["O", 0.9977, 0.9909, 0.5554], ["O", 0.8272, 0.0718, 0.7017], ["Ca", 0.541, 0.7212, 0.8862], ["O", 0.4085, 0.8817, 0.6091], ["O", 0.0783, 0.226, 0.6091], ["Al", 0.755, 0.2137, 0.9409], ["O", 0.5281, 0.0478, 0.5553], ["O", 0.6172, 0.3219, 0.6601], ["O", 0.9303, 0.327, 0.6566], ["Ca", 0.1986, 0.1693, 0.9454], ["Ca", 0.3492, 0.4901, 0.6962], ["O", 0.0771, 0.9888, 0.9088], ["O", 0.9019, 0.3422, 0.9225], ["O", 0.6638, 0.2945, 0.953], ["O", 0.824, 0.1502, 0.5563], ["Ca", 0.8844, 0.8203, 0.8874], ["O", 0.0719, 0.5263, 0.607], ["Ca", 0.8352, 0.2558, 0.7876], ["Ca", 0.1828, 0.1224, 0.6347], ["Ca", 0.0673, 0.2604, 0.8473], ["O", 0.1251, 0.4073, 0.8788], ["O", 0.4238, 0.5403, 0.611], ["O", 0.8895, 0.1863, 0.8216], ["O", 0.2759, 0.323, 0.6605], ["Ca", 0.5382, 0.4711, 0.6392], ["Ca", 0.8801, 0.6719, 0.7797], ["O", 0.3661, 0.18, 0.9687], ["Ca", 0.6903, 0.6764, 0.5804], ["O", 0.1834, 0.3555, 0.5567], ["Ca", 0.7111, 0.2612, 0.5664], ["Al", 0.9996, 0.2962, 0.9006], ["Al", 0.3569, 0.7765, 0.6787], ["O", 0.7414, 0.2033, 0.6046], ["Al", 0.4804, 0.1564, 0.9501], ["O", 0.4765, 0.3151, 0.7817], ["O", 0.8841, 0.1708, 0.8789], ["O", 0.6126, 0.9937, 0.8681], ["Ca", 0.0524, 0.5421, 0.678], ["Ca", 0.5091, 0.7694, 0.6314], ["O", 0.9532, 0.0081, 0.651], ["Ca", 0.4758, 0.2628, 0.7386], ["Ca", 0.5048, 0.8482, 0.9394], ["O", 0.4015, 0.8026, 0.9004], ["O", 0.4701, 0.5007, 0.9661], ["O", 0.7414, 0.89, 0.9038], ["Ca", 0.867, 0.0041, 0.9401], ["O", 0.226, 0.1381, 0.7433], ["O", 0.6899, 0.6709, 0.6614], ["O", 0.8658, 0.1953, 0.9634], ["Ca", 0.9985, 0.3249, 0.5797], ["Al", 0.1255, 0.8599, 0.6746], ["O", 0.9286, 0.4454, 0.5532], ["O", 0.6862, 0.4964, 0.6073], ["Ca", 0.3749, 0.5707, 0.5708], ["Al", 0.1623, 0.6439, 0.9525], ["Ca", 0.8201, 0.4042, 0.6266], ["O", 0.7898, 0.4278, 0.7717], ["O", 0.216, 0.7913, 0.6928], ["Ca", 0.249, 0.2679, 0.7772], ["O", 0.0472, 0.2246, 0.9253], ["Al", 0.7435, 0.692, 0.8259], ["Al", 0.007, 0.8483, 0.5667], ["O", 0.1835, 0.3492, 0.9667], ["O", 0.1857, 0.503, 0.9332], ["Ca", 0.4123, 0.2068, 0.6827], ["O", 0.3527, 0.1819, 0.5563], ["Ca", 0.4812, 0.3511, 0.5865], ["O", 0.1554, 0.8527, 0.5534], ["O", 0.5234, 0.4991, 0.5558], ["Ca", 0.1778, 0.7451, 0.6255], ["O", 0.2621, 0.0017, 0.658], ["O", 0.0153, 0.7168, 0.6549], ["O", 0.0368, 0.9064, 0.6968], ["Ca", 0.162, 0.9077, 0.729], ["Ca", 0.8582, 0.096, 0.6247], ["Ca", 0.451, 0.0127, 0.8905], ["O", 0.1771, 0.7973, 0.9673], ["Ca", 0.7469, 0.2535, 0.6861], ["Ca", 0.0334, 0.8274, 0.9404], ["O", 0.8405, 0.6553, 0.9654], ["Ca", 0.0322, 0.175, 0.7304], ["Ca", 0.5844, 0.9624, 0.7069], ["O", 0.719, 0.8639, 0.6101], ["Ca", 0.1654, 0.1687, 0.5757], ["Ca", 0.7037, 0.5203, 0.6886], ["Ca", 0.7208, 0.1748, 0.845], ["O", 0.8621, 0.4672, 0.7028], ["Ca", 0.3909, 0.1824, 0.824], ["Al", 0.6472, 0.3804, 0.7936], ["O", 0.7081, 0.7149, 0.8552], ["O", 0.5063, 0.022, 0.9636], ["O", 0.1835, 0.1901, 0.8166], ["O", 0.7005, 0.5391, 0.81], ["O", 0.2808, 0.6783, 0.554], ["O", 0.6787, 0.8467, 0.9631], ["Ca", 0.4735, 0.0693, 0.6347], ["O", 0.4056, 0.1388, 0.9207], ["Ca", 0.9624, 0.056, 0.8018]]}, "structure_after_r2scan": {"lattice_angstrom": [[9.567, 5.524, 0.0], [-9.567, 5.524, 0.0], [0.0, 0.0, 53.862]], "sites_fractional": [["Ga", 0.9894, 0.4896, 0.5204], ["Ga", 0.165, 0.8359, 0.52], ["Ga", 0.997, 0.0005, 0.5212], ["Ga", 0.1706, 0.3384, 0.5231], ["Ga", 0.3253, 0.673, 0.5219], ["Ga", 0.3331, 0.1669, 0.5231], ["Ga", 0.504, 0.5027, 0.5227], ["Ga", 0.6574, 0.826, 0.5224], ["Ga", 0.501, 0.0034, 0.5222], ["Ga", 0.6642, 0.3367, 0.5108], ["Ga", 0.8347, 0.6712, 0.5207], ["Ga", 0.8381, 0.1629, 0.5213], ["N", 0.1549, 0.6632, 0.5088], ["N", 0.3346, 0.0024, 0.5095], ["N", 0.1669, 0.169, 0.5103], ["N", 0.3368, 0.5065, 0.5107], ["N", 0.4961, 0.8361, 0.5094], ["N", 0.4948, 0.3335, 0.5086], ["N", 0.6668, 0.6657, 0.509], ["N", 0.8275, 0.9932, 0.5093], ["N", 0.6706, 0.1702, 0.5089], ["N", 0.8319, 0.5045, 0.5076], ["N", 0.9996, 0.8368, 0.5083], ["N", 0.0022, 0.3306, 0.5089], ["Ga", 0.1657, 0.6665, 0.4729], ["Ga", 0.3338, 0.0006, 0.4732], ["Ga", 0.1663, 0.1672, 0.4737], ["Ga", 0.3335, 0.501, 0.4739], ["Ga", 0.4995, 0.8333, 0.4733], ["Ga", 0.4951, 0.3334, 0.4719], ["Ga", 0.6665, 0.6668, 0.4731], ["Ga", 0.8324, 0.998, 0.4732], ["Ga", 0.6672, 0.1634, 0.472], ["Ga", 0.8368, 0.5043, 0.4714], ["Ga", 0.0002, 0.8344, 0.4726], ["Ga", 0.0012, 0.3327, 0.473], ["N", 0.0, 0.5, 0.4608], ["N", 0.1667, 0.8333, 0.4608], ["N", 0.0, 0.0, 0.4608], ["N", 0.1667, 0.3333, 0.4608], ["N", 0.3333, 0.6667, 0.4608], ["N", 0.3333, 0.1667, 0.4608], ["N", 0.5, 0.5, 0.4608], ["N", 0.6667, 0.8333, 0.4608], ["N", 0.5, 0.0, 0.4608], ["N", 0.6667, 0.3333, 0.4608], ["N", 0.8333, 0.6667, 0.4608], ["N", 0.8333, 0.1667, 0.4608], ["Ga", 0.0, 0.5, 0.4245], ["Ga", 0.1667, 0.8333, 0.4245], ["Ga", 0.0, 0.0, 0.4245], ["Ga", 0.1667, 0.3333, 0.4245], ["Ga", 0.3333, 0.6667, 0.4245], ["Ga", 0.3333, 0.1667, 0.4245], ["Ga", 0.5, 0.5, 0.4245], ["Ga", 0.6667, 0.8333, 0.4245], ["Ga", 0.5, 0.0, 0.4245], ["Ga", 0.6667, 0.3333, 0.4245], ["Ga", 0.8333, 0.6667, 0.4245], ["Ga", 0.8333, 0.1667, 0.4245], ["N", 0.1667, 0.6667, 0.4126], ["N", 0.3333, 1.0, 0.4126], ["N", 0.1667, 0.1667, 0.4126], ["N", 0.3333, 0.5, 0.4126], ["N", 0.5, 0.8333, 0.4126], ["N", 0.5, 0.3333, 0.4126], ["N", 0.6667, 0.6667, 0.4126], ["N", 0.8333, 1.0, 0.4126], ["N", 0.6667, 0.1667, 0.4126], ["N", 0.8333, 0.5, 0.4126], ["N", 0.0, 0.8333, 0.4126], ["N", 1.0, 0.3333, 0.4126], ["Ga", 0.1667, 0.6667, 0.3763], ["Ga", 0.3333, 1.0, 0.3763], ["Ga", 0.1667, 0.1667, 0.3763], ["Ga", 0.3333, 0.5, 0.3763], ["Ga", 0.5, 0.8333, 0.3763], ["Ga", 0.5, 0.3333, 0.3763], ["Ga", 0.6667, 0.6667, 0.3763], ["Ga", 0.8333, 1.0, 0.3763], ["Ga", 0.6667, 0.1667, 0.3763], ["Ga", 0.8333, 0.5, 0.3763], ["Ga", 0.0, 0.8333, 0.3763], ["Ga", 1.0, 0.3333, 0.3763], ["N", 0.0, 0.5, 0.3644], ["N", 0.1667, 0.8333, 0.3644], ["N", 0.0, 0.0, 0.3644], ["N", 0.1667, 0.3333, 0.3644], ["N", 0.3333, 0.6667, 0.3644], ["N", 0.3333, 0.1667, 0.3644], ["N", 0.5, 0.5, 0.3644], ["N", 0.6667, 0.8333, 0.3644], ["N", 0.5, 0.0, 0.3644], ["N", 0.6667, 0.3333, 0.3644], ["N", 0.8333, 0.6667, 0.3644], ["N", 0.8333, 0.1667, 0.3644], ["Ga", 0.0, 0.5, 0.328], ["Ga", 0.1667, 0.8333, 0.328], ["Ga", 0.0, 0.0, 0.328], ["Ga", 0.1667, 0.3333, 0.328], ["Ga", 0.3333, 0.6667, 0.328], ["Ga", 0.3333, 0.1667, 0.328], ["Ga", 0.5, 0.5, 0.328], ["Ga", 0.6667, 0.8333, 0.328], ["Ga", 0.5, 0.0, 0.328], ["Ga", 0.6667, 0.3333, 0.328], ["Ga", 0.8333, 0.6667, 0.328], ["Ga", 0.8333, 0.1667, 0.328], ["N", 0.1667, 0.6667, 0.3162], ["N", 0.3333, 1.0, 0.3162], ["N", 0.1667, 0.1667, 0.3162], ["N", 0.3333, 0.5, 0.3162], ["N", 0.5, 0.8333, 0.3162], ["N", 0.5, 0.3333, 0.3162], ["N", 0.6667, 0.6667, 0.3162], ["N", 0.8333, 1.0, 0.3162], ["N", 0.6667, 0.1667, 0.3162], ["N", 0.8333, 0.5, 0.3162], ["N", 0.0, 0.8333, 0.3162], ["N", 1.0, 0.3333, 0.3162], ["H", 0.3333, 1.0, 0.2972], ["H", 0.1667, 0.1667, 0.2972], ["H", 0.3333, 0.5, 0.2972], ["H", 0.5, 0.8333, 0.2972], ["H", 0.6667, 0.6667, 0.2972], ["H", 0.6667, 0.1667, 0.2972], ["H", 0.8333, 0.5, 0.2972], ["H", 0.0, 0.8333, 0.2972], ["H", 1.0, 0.3333, 0.2972], ["Ga", 0.0026, 0.4966, 0.001], ["Ga", 0.1686, 0.8282, 0.0002], ["Ga", 0.004, 0.9975, 0.9992], ["Ga", 0.1716, 0.3357, 0.0015], ["Ga", 0.3352, 0.668, 0.0011], ["Ga", 0.3383, 0.1652, 0.0022], ["Ga", 0.4967, 0.4997, 0.9998], ["Ga", 0.6707, 0.834, 0.9968], ["Ga", 0.4977, 0.9975, 0.9977], ["Ga", 0.6682, 0.3327, 0.0031], ["Ga", 0.8359, 0.666, 0.9985], ["Ga", 0.8389, 0.1669, 0.9985], ["N", 0.1671, 0.6619, 0.0131], ["N", 0.335, 0.996, 0.0124], ["N", 0.1703, 0.167, 0.012], ["N", 0.3344, 0.5021, 0.0132], ["N", 0.5048, 0.836, 0.0107], ["N", 0.5051, 0.3371, 0.0125], ["N", 0.668, 0.667, 0.0108], ["N", 0.8362, 0.0004, 0.0106], ["N", 0.669, 0.1649, 0.0103], ["N", 0.8355, 0.4979, 0.0117], ["N", 0.002, 0.831, 0.0118], ["N", 0.0007, 0.3293, 0.0123], ["Ga", 0.167, 0.6664, 0.0486], ["Ga", 0.3335, 0.9985, 0.0482], ["Ga", 0.1663, 0.1662, 0.0482], ["Ga", 0.3335, 0.5006, 0.0487], ["Ga", 0.5015, 0.8341, 0.0473], ["Ga", 0.5005, 0.3348, 0.0488], ["Ga", 0.6671, 0.6675, 0.0471], ["Ga", 0.8334, 0.9995, 0.0472], ["Ga", 0.6669, 0.1651, 0.0478], ["Ga", 0.8343, 0.5011, 0.0483], ["Ga", 0.0003, 0.8331, 0.0477], ["Ga", 0.9998, 0.3325, 0.0483], ["N", 0.0, 0.5, 0.0601], ["N", 0.1667, 0.8333, 0.0601], ["N", 0.0, 0.0, 0.0601], ["N", 0.1667, 0.3333, 0.0601], ["N", 0.3333, 0.6667, 0.0601], ["N", 0.3333, 0.1667, 0.0601], ["N", 0.5, 0.5, 0.0601], ["N", 0.6667, 0.8333, 0.0601], ["N", 0.5, 0.0, 0.0601], ["N", 0.6667, 0.3333, 0.0601], ["N", 0.8333, 0.6667, 0.0601], ["N", 0.8333, 0.1667, 0.0601], ["Ga", 0.0, 0.5, 0.0964], ["Ga", 0.1667, 0.8333, 0.0964], ["Ga", 0.0, 0.0, 0.0964], ["Ga", 0.1667, 0.3333, 0.0964], ["Ga", 0.3333, 0.6667, 0.0964], ["Ga", 0.3333, 0.1667, 0.0964], ["Ga", 0.5, 0.5, 0.0964], ["Ga", 0.6667, 0.8333, 0.0964], ["Ga", 0.5, 0.0, 0.0964], ["Ga", 0.6667, 0.3333, 0.0964], ["Ga", 0.8333, 0.6667, 0.0964], ["Ga", 0.8333, 0.1667, 0.0964], ["N", 0.1667, 0.6667, 0.1083], ["N", 0.3333, 1.0, 0.1083], ["N", 0.1667, 0.1667, 0.1083], ["N", 0.3333, 0.5, 0.1083], ["N", 0.5, 0.8333, 0.1083], ["N", 0.5, 0.3333, 0.1083], ["N", 0.6667, 0.6667, 0.1083], ["N", 0.8333, 1.0, 0.1083], ["N", 0.6667, 0.1667, 0.1083], ["N", 0.8333, 0.5, 0.1083], ["N", 0.0, 0.8333, 0.1083], ["N", 1.0, 0.3333, 0.1083], ["Ga", 0.1667, 0.6667, 0.1447], ["Ga", 0.3333, 1.0, 0.1447], ["Ga", 0.1667, 0.1667, 0.1447], ["Ga", 0.3333, 0.5, 0.1447], ["Ga", 0.5, 0.8333, 0.1447], ["Ga", 0.5, 0.3333, 0.1447], ["Ga", 0.6667, 0.6667, 0.1447], ["Ga", 0.8333, 1.0, 0.1447], ["Ga", 0.6667, 0.1667, 0.1447], ["Ga", 0.8333, 0.5, 0.1447], ["Ga", 0.0, 0.8333, 0.1447], ["Ga", 1.0, 0.3333, 0.1447], ["N", 0.0, 0.5, 0.1565], ["N", 0.1667, 0.8333, 0.1565], ["N", 0.0, 0.0, 0.1565], ["N", 0.1667, 0.3333, 0.1565], ["N", 0.3333, 0.6667, 0.1565], ["N", 0.3333, 0.1667, 0.1565], ["N", 0.5, 0.5, 0.1565], ["N", 0.6667, 0.8333, 0.1565], ["N", 0.5, 0.0, 0.1565], ["N", 0.6667, 0.3333, 0.1565], ["N", 0.8333, 0.6667, 0.1565], ["N", 0.8333, 0.1667, 0.1565], ["Ga", 0.0, 0.5, 0.1929], ["Ga", 0.1667, 0.8333, 0.1929], ["Ga", 0.0, 0.0, 0.1929], ["Ga", 0.1667, 0.3333, 0.1929], ["Ga", 0.3333, 0.6667, 0.1929], ["Ga", 0.3333, 0.1667, 0.1929], ["Ga", 0.5, 0.5, 0.1929], ["Ga", 0.6667, 0.8333, 0.1929], ["Ga", 0.5, 0.0, 0.1929], ["Ga", 0.6667, 0.3333, 0.1929], ["Ga", 0.8333, 0.6667, 0.1929], ["Ga", 0.8333, 0.1667, 0.1929], ["N", 0.1667, 0.6667, 0.2048], ["N", 0.3333, 1.0, 0.2048], ["N", 0.1667, 0.1667, 0.2048], ["N", 0.3333, 0.5, 0.2048], ["N", 0.5, 0.8333, 0.2048], ["N", 0.5, 0.3333, 0.2048], ["N", 0.6667, 0.6667, 0.2048], ["N", 0.8333, 1.0, 0.2048], ["N", 0.6667, 0.1667, 0.2048], ["N", 0.8333, 0.5, 0.2048], ["N", 0.0, 0.8333, 0.2048], ["N", 1.0, 0.3333, 0.2048], ["H", 0.3333, 1.0, 0.2237], ["H", 0.1667, 0.1667, 0.2237], ["H", 0.3333, 0.5, 0.2237], ["H", 0.5, 0.8333, 0.2237], ["H", 0.6667, 0.6667, 0.2237], ["H", 0.6667, 0.1667, 0.2237], ["H", 0.8333, 0.5, 0.2237], ["H", 0.0, 0.8333, 0.2237], ["H", 1.0, 0.3333, 0.2237], ["O", 0.4519, 0.6017, 0.9243], ["O", 0.334, 0.1575, 0.6095], ["O", 0.33, 0.082, 0.8628], ["O", 0.3251, 0.664, 0.9662], ["Ca", 0.8449, 0.5065, 0.9353], ["Al", 0.3353, 0.5221, 0.9499], ["Al", 0.7172, 0.0162, 0.8912], ["Ca", 0.3419, 0.9921, 0.5786], ["O", 0.0195, 0.6869, 0.7519], ["O", 0.2424, 0.6443, 0.6564], ["O", 0.0138, 0.8237, 0.5989], ["Ca", 0.8153, 0.8825, 0.6848], ["Ca", 0.0003, 0.2264, 0.679], ["O", 0.6199, 0.7887, 0.5554], ["O", 0.5144, 0.1349, 0.7127], ["Ca", 0.953, 0.4771, 0.7362], ["Ca", 0.1857, 0.4471, 0.6318], ["Ca", 0.2269, 0.1137, 0.894], ["O", 0.6201, 0.2179, 0.8134], ["O", 0.0115, 0.4837, 0.9667], ["Ca", 0.1844, 0.609, 0.8981], ["O", 0.0823, 0.3651, 0.7143], ["O", 0.4065, 0.7223, 0.7035], ["Ca", 0.0847, 0.6365, 0.5716], ["O", 0.6692, 0.0651, 0.9196], ["Ca", 0.6575, 0.9685, 0.5776], ["O", 0.8606, 0.6883, 0.5548], ["O", 0.0204, 0.9987, 0.9655], ["O", 0.0754, 0.6651, 0.9254], ["Ca", 0.6497, 0.6383, 0.9435], ["Al", 0.0363, 0.3476, 0.9484], ["O", 0.783, 0.6309, 0.9135], ["O", 0.4636, 0.4012, 0.712], ["O", 0.8433, 0.7928, 0.8058], ["O", 0.4782, 0.9225, 0.6665], ["O", 0.9704, 0.1662, 0.771], ["Ca", 0.8497, 0.7918, 0.6325], ["O", 0.9973, 0.9889, 0.5557], ["O", 0.8037, 0.061, 0.7039], ["Ca", 0.5223, 0.695, 0.887], ["O", 0.3759, 0.8842, 0.6121], ["O", 0.0657, 0.2273, 0.6104], ["Al", 0.7494, 0.2036, 0.9403], ["O", 0.5276, 0.042, 0.5556], ["O", 0.5735, 0.3171, 0.6629], ["O", 0.9004, 0.326, 0.657], ["Ca", 0.2011, 0.1751, 0.948], ["Ca", 0.3155, 0.4833, 0.7007], ["O", 0.032, 0.9586, 0.9101], ["O", 0.8983, 0.3328, 0.9222], ["O", 0.6532, 0.282, 0.9499], ["O", 0.8279, 0.1507, 0.5549], ["Ca", 0.8555, 0.7907, 0.8872], ["O", 0.0528, 0.5257, 0.6081], ["Ca", 0.8152, 0.2265, 0.7875], ["Ca", 0.1629, 0.1346, 0.6378], ["Ca", 0.0593, 0.2473, 0.8474], ["O", 0.1116, 0.401, 0.8781], ["O", 0.4051, 0.546, 0.6133], ["O", 0.8814, 0.1768, 0.8223], ["O", 0.2402, 0.3243, 0.665], ["Ca", 0.5284, 0.4793, 0.6401], ["Ca", 0.8663, 0.637, 0.7802], ["O", 0.3678, 0.1768, 0.9693], ["Ca", 0.6914, 0.6728, 0.5804], ["O", 0.1804, 0.3498, 0.5575], ["Ca", 0.7117, 0.2604, 0.5633], ["Al", 0.9936, 0.2853, 0.9002], ["Al", 0.3299, 0.7719, 0.6799], ["O", 0.7527, 0.2161, 0.6015], ["Al", 0.4708, 0.1432, 0.9495], ["O", 0.4547, 0.2901, 0.7838], ["O", 0.8797, 0.1525, 0.8796], ["O", 0.6031, 0.0012, 0.8679], ["Ca", 0.0179, 0.5536, 0.6765], ["Ca", 0.4851, 0.7768, 0.6311], ["O", 0.9353, 0.014, 0.6532], ["Ca", 0.4584, 0.2493, 0.7412], ["Ca", 0.503, 0.8406, 0.9387], ["O", 0.3907, 0.7893, 0.8992], ["O", 0.4606, 0.4936, 0.9668], ["O", 0.7193, 0.8698, 0.9026], ["Ca", 0.8681, 0.9963, 0.9375], ["O", 0.2109, 0.1184, 0.7442], ["O", 0.6773, 0.6702, 0.6635], ["O", 0.8636, 0.1926, 0.963], ["Ca", 0.9915, 0.3207, 0.5801], ["Al", 0.1038, 0.8665, 0.6768], ["O", 0.9318, 0.4467, 0.553], ["O", 0.6734, 0.4969, 0.6086], ["Ca", 0.3702, 0.5625, 0.5719], ["Al", 0.1554, 0.6402, 0.9523], ["Ca", 0.8175, 0.4105, 0.6236], ["O", 0.7667, 0.3956, 0.7725], ["O", 0.1906, 0.7902, 0.6938], ["Ca", 0.2266, 0.2406, 0.7785], ["O", 0.0529, 0.2236, 0.9248], ["Al", 0.7262, 0.6662, 0.8258], ["Al", 0.0012, 0.8431, 0.5669], ["O", 0.1785, 0.3503, 0.967], ["O", 0.1796, 0.5023, 0.9333], ["Ca", 0.3758, 0.2076, 0.6869], ["O", 0.3504, 0.1788, 0.5568], ["Ca", 0.4778, 0.3435, 0.587], ["O", 0.1529, 0.8495, 0.5544], ["O", 0.521, 0.4958, 0.5566], ["Ca", 0.1503, 0.748, 0.6258], ["O", 0.2383, 0.0123, 0.6612], ["O", 0.9961, 0.7292, 0.6559], ["O", 0.015, 0.905, 0.7002], ["Ca", 0.1399, 0.8841, 0.7311], ["Ca", 0.844, 0.1037, 0.6265], ["Ca", 0.4311, 0.9976, 0.8896], ["O", 0.1704, 0.7924, 0.9675], ["Ca", 0.7098, 0.2525, 0.6856], ["Ca", 0.0254, 0.8208, 0.9419], ["O", 0.8345, 0.6493, 0.9653], ["Ca", 0.0093, 0.1446, 0.7319], ["Ca", 0.5622, 0.9577, 0.7076], ["O", 0.7043, 0.8702, 0.6117], ["Ca", 0.1613, 0.1631, 0.5781], ["Ca", 0.67, 0.5143, 0.6919], ["Ca", 0.723, 0.1815, 0.8461], ["O", 0.8356, 0.4629, 0.7028], ["Ca", 0.3652, 0.1534, 0.8258], ["Al", 0.6266, 0.3518, 0.7949], ["O", 0.6838, 0.6925, 0.8544], ["O", 0.5005, 0.0127, 0.9635], ["O", 0.164, 0.1662, 0.8177], ["O", 0.6874, 0.5122, 0.8111], ["O", 0.2853, 0.6772, 0.5546], ["O", 0.6785, 0.8422, 0.9626], ["Ca", 0.4346, 0.0672, 0.6385], ["O", 0.3773, 0.1127, 0.9214], ["Ca", 0.9407, 0.0273, 0.8042]]}, "definitions": "The barrier for holes is the channel's valence edge less the insulator's, and that for electrons is the insulator's conduction edge less the channel's. By our own rule, the glass's valence edge passes over one filled level for every 20 anions, which in oxides usually puts it 0.2 to 0.7 eV under the highest, and with nitrogen can put it further. Its conduction edge passes over up to as many empty levels that are spread over fewer than ten atoms.", "run_times": ["r²SCAN and HSE06 on the channel's crystal (4 atoms): 11 s on 16 vCPUs (Intel Xeon).", "melt, quench and vibrations of the glass with PET-MAD, 6 runs (105 atoms): 868 to 1,106 s each on 4 vCPUs (Intel Xeon).", "r²SCAN relaxation of the glass in the DFT code, 6 runs (105 atoms): 165 to 1,285 s each on 16 vCPUs (AMD EPYC, Intel Xeon).", "levels of the glass in the DFT code, once with HSE06 and twice with dielectric-dependent PBE0, 6 runs (105 atoms): 222 to 807 s each on 16 vCPUs (AMD EPYC, Intel Xeon).", "melt and quench of the insulator on the channel with PET-MAD, 10 runs (303 atoms): 1,253 to 3,545 s each on 16 vCPUs (AMD EPYC).", "r²SCAN relaxation of the stack in the DFT code, 10 runs (393 atoms): 460 to 1,473 s each on 16 vCPUs (AMD EPYC, Intel Xeon)."]}